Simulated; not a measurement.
{"formula": "ErPdAl", "space_group": "P-62m", "property": "Bader charges", "method": {"name": "r²SCAN, with Bader's analysis of the density", "program": "our DFT code", "known_error": "In our tests on ten compounds of lanthanides with 4f in the core, our DFT code's charge on the lanthanide was 0.03 to 0.08 e higher than VASP's, and no other element's differed by more."}, "notes": ["Sites are numbered by element in the order of the structure's list, and are given only where an element's atoms differ by 0.05 e or more.", "A Bader charge is not an oxidation state: in a salt it's usually smaller, and in an alloy it also counts how the atoms share the space.", "Our own script averages the atoms' charges, and gives any maximum of the density on a bond between two like atoms of a non-metal or metalloid to those atoms.", "Electrons between the atoms, as in an electride, count as an atom's unless the density has a maximum there.", "The remaining notes are on the crystal's structure and ground state.", "A real form can lie above another if it is made at high pressure or temperature. DFT can also misrank two forms, as r²SCAN puts rutile above anatase, and hcp Co above bcc.", "Er is calculated as trivalent, with its 4f electrons held in the core, so their moment and levels are left out. Its PAW file is pslibrary's, regenerated with an added f projector that was set by agreement with VASP."], "caution": "The crystal's structure or ground state is in some doubt; see the notes after the results.", "structure": {"cell": {"a": 7.16, "c": 3.915}, "sites": [["Er", "3f", 0.4159, 0, 0], ["Pd", "1a", 0, 0, 0], ["Pd", "2d", "1/3", "2/3", 0.5], ["Al", "3g", 0.7601, 0, 0.5]], "relaxed_in": "r²SCAN", "starting_structure": "a calculated one from the Materials Project"}, "values": {"mean_charges_e": {"Er": 1.57, "Pd": -2.33, "Al": 0.76}, "charges_of_unlike_sites_e": {"Pd1": -2.96, "Pd2": -2.01}, "mean_basin_volumes_Å3": {"Er": 15.9, "Pd": 28.1, "Al": 13.9}}, "ground_state": {"method": "r²SCAN", "program": "our DFT code", "energy_above_hull_meV_per_atom": 13, "magnetic_order_without_4f_moments": "none"}, "notes_on_the_results": {"notes": ["The remaining notes are on the crystal's structure and ground state.", "The crystal lies 13 meV per atom above another structure of this formula, one from the Materials Project in space group Pnma."]}, "run_times": {"this_property": ["Our DFT code, r²SCAN single point with Bader charges (9 atoms, 637 k-points): 43 s on 4 vCPUs (AMD EPYC)."]}}